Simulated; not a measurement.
{"formula": "RuTa2O7F", "space_group": "Cmmm", "property": "refractive index and optical absorption", "method": {"name": "r²SCAN by independent particles, moved to HSE06's gap, without excitons, local fields, phonons or spin–orbit coupling", "program": "dft", "known_error": "We have no test on magnets, and in our tests on 54 other crystals with direct gaps over 1.2 eV, it missed the refractive index measured below the gap by 3% on average."}, "notes": ["Spin–orbit coupling, which is left out, may change the gap and this spectrum.", "The onsets share the error of HSE06's gap. In our one test on a magnet of a 4d or 5d metal HSE06's gap was about 2 eV wider than the measured one, and in 44 magnetic insulators of 3d metals it missed by 0.7 eV on average.", "The remaining notes are on the crystal's structure and ground state.", "The magnetic orders were compared without spin–orbit coupling, which is strong on Ru, and can change which is lowest.", "r²SCAN can choose the wrong magnetic order, or give one to a crystal that really has none."], "caution": "Some of these results are doubtful; see the notes after them.", "structure": {"cell": {"a": 6.441, "b": 10.538, "c": 3.794}, "sites": [["Ru", "2a", 0, 0, 0], ["Ta", "4i", 0, 0.3034, 0], ["O", "2d", 0, 0, 0.5], ["O", "4j", 0, 0.3201, 0.5], ["O", "8p", 0.1873, 0.1464, 0], ["F", "2b", 0.5, 0, 0]], "relaxed_in": "r²SCAN", "starting_structure": "a calculated one, made by putting other elements into a structure from the Materials Project or the Crystallography Open Database and relaxing it with the learned potential PET-OMat"}, "values": {"refractive_index_at_long_wavelengths": 2.6, "electronic_permittivity": 6.74, "refractive_index_at_589_nm": 3.09, "refractive_index_at_589_nm_by_polarisation": {"along a": 2.33, "along b": 2.42, "along c": 4.16}, "birefringence_at_long_wavelengths": 0.96, "birefringence_at_589_nm": 1.835, "abbe_number": null, "onset_of_direct_absorption_at_1_per_μm_eV": 2.52, "onset_above_band_gap_eV": 0.68, "onset_of_direct_absorption_at_10_per_μm_eV": 2.57, "direct_absorption_at_589_nm_per_μm": 0.68, "efficiency_of_an_ideal_solar_cell_0.5_μm_thick_by_direct_absorption_percent": 13.4}, "ground_state": {"method": "r²SCAN", "program": "dft", "energy_above_hull_meV_per_atom": 15, "magnetic_order": "antiferromagnetic"}, "notes_on_the_results": {"notes": ["Every transition is moved up by 1.32 eV, which makes the least direct gap 1.91 eV, as in HSE06. The band gap in HSE06 is 1.84 eV, and without phonons nothing is absorbed between the two.", "The transition across r²SCAN's least direct gap is forbidden or nearly so: its Kane energy 2|p|²/m is under 0.01 eV. The first transition at that point whose mean Kane energy is 1 eV or more lies 0.73 eV higher.", "Direct absorption that is under 1 per μm, but can still matter in a thick piece, begins at the least direct gap of 1.91 eV.", "Some polarisation reaches 1 per μm at 1.97 eV, but from 2.24 to 2.50 eV none does, and only at 2.62 eV do they all. By axis, it is first reached at 1.97 eV along a, 2.62 eV along b and 2.11 eV along c. In between, the strongest absorption falls back to 0.30 per μm, at 2.44 eV.", "Up to 9 eV, the mean ε₂, smoothed, has peaks of 16 at 2.7 eV, 3.4 at 4.0 eV and 7.6 at 6.3 eV.", "Light of 589 nm lies above the direct gap, so the index there is the real part of a complex one, which we haven't tested and which can change fast with the wavelength. The mean index rises by 1.8781 from 656 to 486 nm, for an Abbe number of 1.1, which doesn't count, since the crystal absorbs at or near those wavelengths.", "Sunlight (AM1.5G) offers 18.6 mA/cm² above the band gap of 1.84 eV, of which a film 500 nm thick on a mirror, with no reflection at its front, absorbs 9.6 by direct transitions. With only the radiative loss of a perfect absorber with that gap, a film's efficiency would be 13.4%. That is as uncertain as the absorption near the edge.", "The shift exceeds the gap that it corrects, so the strength of the absorption near the edge is uncertain. Where that absorption is strong, the index is uncertain too, even at long wavelengths. In a magnet one shift for all transitions is crude, and those within an ion's own shell, which colour many such crystals, are missing.", "A weaker band lies below the main absorption, and the onset at 1 per μm may be either's.", "The remaining notes are on the crystal's structure and ground state.", "Without a U, the gap in r²SCAN of a compound with moments on an open d shell can be several times too narrow."]}, "run_times": {"this_property": ["HSE06 single point with band energies (22 atoms, 36 k-points, bands at 4 k-points, spin-polarised): 57 s on 16 vCPUs (AMD EPYC).", "r²SCAN single point with independent-particle optics, 2 runs (22 atoms, 144 k-points, spin-polarised): 20 s (1 k-point for the optics, 58 empty bands) and 10 min (89 empty bands) on 16 vCPUs (AMD EPYC).", "Together these used 3.1 vCPU-hours."]}}